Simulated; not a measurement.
{"formula": "CuFeV4O12", "space_group": "C2", "property": "a calculation that gave no result", "of": {"calculation": "the phonons' Boltzmann equation", "settings": {"functional": "r2SCAN+U", "temperature": 300, "grain": 100}}, "method": {"name": "the phonons' Boltzmann equation, for the crystal as relaxed in r²SCAN+U (U = 2.5 eV on Fe and 1 eV on V)", "program": "dft"}, "notes": ["The remaining notes are on the crystal's structure and ground state.", "r²SCAN binds monovalent Cu in oxides too weakly against divalent Cu and the metal, by about 0.1 eV for each Cu atom in our test against measurement. So it makes Cu₂O unstable against CuO and Cu, though the real one is stable.", "In our tests on oxides, the gap in r²SCAN with a U missed measured ones by 0.5 eV on average, and was about as often too wide as too narrow.", "r²SCAN+U can choose the wrong magnetic order, or give one to a crystal that really has none."], "caution": "Some of these results are doubtful; see the notes after them.", "structure": {"cell": {"a": 9.907, "b": 8.884, "c": 5.794, "beta": 110.34}, "sites": [["Cu", "2a", 0, -0.0023, 0], ["Fe", "2b", 0, 0.8227, 0.5], ["V", "4c", 0.2002, 0.4965, 0.4894], ["V", "4c", 0.2062, 0.314, -0.0001], ["O", "4c", 0.1108, 0.8293, 0.8697], ["O", "4c", 0.1191, 0.9877, 0.4141], ["O", "4c", 0.1337, 0.4124, 0.1982], ["O", "4c", 0.141, 0.6744, 0.4713], ["O", "4c", 0.1451, 0.3928, 0.6984], ["O", "4c", 0.1541, 0.1384, 0.9838]], "relaxed_in": "r²SCAN+U (U = 2.5 eV on Fe and 1 eV on V)", "starting_structure": "a calculated one from the Materials Project"}, "ground_state": {"method": "r²SCAN+U", "program": "dft", "energy_above_hull_meV_per_atom": 19, "magnetic_order": "antiferromagnetic", "kind_of_order_is_decided_in_this_method": false}, "notes_on_the_results": {"notes": ["Those differ slightly, which adds to the error of any difference between the runs, and can by itself fail a check.", "The conductivity isn't settled, since in 1 of the first 2 pairs of displaced supercells the electrons settled with other magnetic moments than the crystal's at rest.", "The remaining notes are on the crystal's structure and ground state.", "The magnetic order is undecided, since the lowest states are too close to rank with confidence.", "The gap depends on the order: in r²SCAN+U and on the same k-points, another state, with a net moment of 5.0 μB per formula unit, has a gap that is 0.17 eV narrower."]}, "run_times": {"this_calculation": ["Drawing of randomly displaced supercells: 5 s on 4 vCPUs (Intel Xeon).", "r²SCAN+U single point, with its SCF unconverged (180 atoms, 9 k-points, spin-polarised): 49 min on 32 vCPUs (Intel Xeon).", "r²SCAN+U single point (180 atoms, 9 k-points, spin-polarised): 4.2 h on 32 vCPUs (AMD EPYC).", "r²SCAN+U single point (180 atoms, 9 k-points, spin-polarised): 20 min on 32 vCPUs (Intel Xeon).", "r²SCAN+U single point, 2 runs (108 atoms, 18 k-points, spin-polarised): 5.1 to 11 min each on 16 vCPUs.", "Together these used 174 vCPU-hours."]}}